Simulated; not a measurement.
{"formula": "PbEu2S3", "space_group": "P-3m1", "property": "magnetic ground state among collinear orders", "method": {"name": "r²SCAN+rVV10", "program": "dft", "known_error": "On compounds whose moments are Eu's in our tests, it told rightly whether a magnet has a net moment or is an antiferromagnet in 40 of 65, gave a net moment to 25 of the 51 antiferromagnets, and gave moments to all 6 that have no magnetic order. Its competing phases and elements may have used any of our builds. Put on one zero, their energies agreed within 0.13 meV per atom in nine of ten, but about one magnetic run in fifty ended in another state."}, "notes": ["The moments are spins alone, and a site's is that within a sphere whose radius is about 0.4 of its atom's shortest bond.", "A label such as S1 counts that element's sites, in the structure's order.", "The values with spin–orbit coupling rest on a further run, with no atom moved and the spins started along c. All the others leave it out.", "The polarisation is averaged over about 0.1 eV.", "r²SCAN can make the volume of a compound of divalent Eu 5% too small."], "caution": "Some of these results are doubtful; see the notes after them.", "values": {"magnetic_order": "ferromagnetic", "kind_of_order_is_decided_in_this_method": false, "net_moment_μB_per_formula_unit": 14.0, "magnetisation_T": 1.06, "site_moments_μB": {"Eu": 6.79, "S1": -0.06}, "spin_polarisation_at_fermi_level_percent": 100, "whole_band_gap_of_the_insulating_spin_eV": 2.56, "with_spin_orbit": {"sizes_of_spin_moments_μB": {"Eu": 6.75}, "net_spin_moment_μB_per_formula_unit": 13.93}, "without_it_on_the_same_k_points": {"sizes_of_spin_moments_μB": {"Eu": 6.79}, "net_spin_moment_μB_per_formula_unit": 14.0}, "list_of_orders": [{"order": "parallel spins", "energy_meV_per_magnetic_atom": 0}, {"order": "spins opposed in none of the Eu–Eu pairs at 4.14 Å, none at 5.87 Å and all at 7.29 Å", "energy_meV_per_magnetic_atom": 0.7}, {"order": "spins opposed in 1/6 of the Eu–Eu pairs at 4.14 Å, half at 5.87 Å and 1/3 at 7.29 Å", "energy_meV_per_magnetic_atom": 11.6}, {"order": "spins opposed in all of the Eu–Eu pairs at 4.14 Å, all at 5.87 Å and none at 7.29 Å", "energy_meV_per_magnetic_atom": 12.9}]}, "structure": {"cell": {"a": 4.159, "c": 10.251}, "sites": [["Pb", "1a", 0, 0, 0], ["Eu", "2d", "1/3", "2/3", 0.3357], ["S", "1b", 0, 0, 0.5], ["S", "2d", "1/3", "2/3", 0.8254]], "relaxed_in": "r²SCAN+rVV10", "starting_structure": "a calculated one from the Open Quantum Materials Database"}, "ground_state": {"method": "r²SCAN+rVV10", "program": "dft", "energy_above_hull_meV_per_atom": 18}, "notes_on_the_results": {"notes": ["By their coarse meshes of k-points, the list's energies can be several meV off.", "The magnetic order is undecided, since the lowest states are too close to rank with confidence. One of them has opposed spins and no net moment, and the values are for another. The pairs that S bridges at over 140° are Eu–S–Eu at 5.87 Å (180°).", "This is the lowest state found from nine collinear starts. The list's distances and energies, per Eu, are from rougher runs with fewer k-points, on the structure relaxed from parallel spins. With the full k-points, and relaxed only where that promised a gain, the best other state lies 0.7 meV per Eu higher. The list leaves out further states, from +13.3 up.", "It is a half-metal, with its gap in the minority spin. r²SCAN puts europium's filled 4f states too high, which often closes a gap, and then makes its magnetic order and spin polarisation unreliable. In that functional the crystal's electrons nearly fill whole bands, so the real one may well be a semiconductor.", "Spin–orbit coupling takes the ground state's density of states at the Fermi level from 0.10 to 0.43 per eV per atom.", "r²SCAN+rVV10 can choose the wrong magnetic order in a metal."]}}